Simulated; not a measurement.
{"formula": "Na4Ag2AsP", "space_group": "Amm2", "property": "band gap", "method": {"name": "HSE06, without phonons or spin–orbit coupling, but for the values that name the coupling", "program": "dft", "known_error": "In our tests on 80 compounds of Cu or Ag, HSE06 missed the measured gap by 0.35 eV on average, and was usually too narrow."}, "notes": ["Coordinates of k are in the reciprocal axes of the conventional cell."], "structure": {"cell": {"a": 5.578, "b": 8.704, "c": 7.273}, "sites": [["Na", "4d", 0, 0.1753, 0], ["Na", "4e", 0.5, 0.1766, 0.2859], ["Ag", "4c", 0.2507, 0, 0.6519], ["As", "2a", 0, 0, 0.3606], ["P", "2b", 0.5, 0, 0.9274]], "relaxed_in": "r²SCAN", "starting_structure": "a calculated one from the Open Quantum Materials Database"}, "values": {"band_gap_eV": 1.26, "gap_type": "indirect, but nearly direct", "valence_top_at": "zone-boundary point k = (0, 1, 0)", "conduction_bottom_at": "Γ", "least_direct_gap_eV": 1.28, "least_direct_gap_at": "zone-boundary point k = (0, 1, 0)", "band_gap_with_spin_orbit_eV": 1.24}, "ground_state": {"method": "r²SCAN", "program": "dft", "energy_above_hull_meV_per_atom": 1, "band_gap_eV": 1.01, "magnetic_order": "none"}, "notes_on_the_results": {"notes": ["The gap with spin–orbit coupling is HSE06's, less the 0.02 eV that the coupling takes from the gap in r²SCAN on this structure."]}, "run_times": {"this_property": ["HSE06 single point with band energies (8 atoms, 105 k-points, bands at 4 k-points): 21 s on 16 vCPUs (AMD EPYC).", "r²SCAN+SOC single point with band energies (8 atoms, 48 k-points, with a search for the band edges over many further k-points): 21 s on 16 vCPUs (AMD EPYC).", "Together these used 11 vCPU-minutes.", "Of these, the runs added for a study of the band edges with spin–orbit coupling (methods run: r²SCAN+SOC) used 5.6 vCPU-minutes.", "A calculation may also rest on runs that weren't added for it."]}}